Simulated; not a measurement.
{"title": "On bare rutile TiO₂(110), SnCl₄ converts the oxide: one Ti atom leaves with Cl ligands, and the rest of the reagent stays", "sort": "conversion", "process": "A model of a step in thermal atomic layer etching. Materials and reagents are varied systematically, so this pair needn't be a known or workable etch.", "surface": "bare rutile TiO₂(110). The reacting atom is one of the top Ti atoms, chosen for its low coordination. It starts with 5 O as neighbours.", "notation": "Each energy is that of its equation's right side less the left, so it's negative where energy is released. What isn't in square brackets is a gas.", "series": [{"series": "On oxides, SnCl₄ converts the oxide: a metal atom leaves with Cl ligands, and the rest of the reagent stays", "what_changes": "the surface", "here": "bare rutile TiO₂(110)"}, {"series": "On bare rutile TiO₂(110), a reagent converts the oxide: one Ti atom leaves with Cl ligands, and the rest of the reagent stays", "what_changes": "the reagent", "here": "SnCl₄"}, {"series": "On bare rutile TiO₂(110), MCl₄ converts the oxide: one Ti atom leaves with Cl ligands, and the rest of the reagent stays", "what_changes": "the central atom M", "here": "Sn"}], "method": {"slab": "The slab was cut from the bulk crystal, with 3 trilayers, of which the lowest is held. Its back has split water, which stands in for the crystal below. For this record DFT relaxed all but the 54 held atoms of the slab's 126 (Ti₃₆H₁₂O₇₈), in a periodic cell of 10.97 by 10.97 Å at 72° (1.15 nm²) that is 30 Å high.", "dft": "Plane-wave PAW DFT in our DFT code, with a cutoff of 570 eV (around which the plane waves fade out), the Γ point alone, Gaussian smearing of 0.02 eV and a dipole correction. Each gas is one molecule in a box, at the same cutoff. Structures were converged on r²SCAN+rVV10's own forces, to 0.03 eV/Å unless a doubt says otherwise, by our optimiser, in which a learned potential only chooses the next point. Each energy is then a single point with a search for lower electronic states, magnetic ones included. The values in HSE06-D3(BJ), rev-vdW-DF2, RPBE and ωB97M-V are such single points on r²SCAN+rVV10's structures, and not those methods' own minima or saddles. RPBE has no dispersion term, so can put a state that dispersion binds, as it does a large adsorbed molecule, far too high.", "search": "Each changed surface was searched with the potential PET-MAD-S 1.6, learned from r²SCAN without spin, with D3(BJ) added, in 432 relaxations from random starts, short hot dynamics, ligands placed anew and hops of anions. Only forms in which every ligand is whole and bonded to some metal atom or the new centre, and no other metal atom has moved by over 1.6 Å, were counted. Those counts include a deeper search, from new starts and with more moves of anions, for the surface with 1 Sn in place of its Ti atom. Molecules' shapes and spins were searched with the learned potential OrbMol-v2. DFT relaxed the lowest one or few of each, and its own lowest is given. A lower form may exist."}, "known_errors": ["This sort of step hasn't been checked against measurements on surfaces.", "A search with twice the effort and another seed led DFT to a form of one of the changed surfaces over 0.1 eV lower in 11 of 46 repeated cases (by up to 1.33 eV). Those repeats were made without any deeper search. On halides, slabs with 1.5 to 2.1 times the atoms changed 12 cases' energies by 0.076 eV on average (2.1% of their mean size), and by at most 0.22. VASP, on the same structures and where it found the same total moments, changed 26 cases' energies by 0.035 eV on average (1.3% of their mean size), and by at most 0.18. A finer k-mesh changed 24 cases' energies by 0.007 eV on average (0.2% of their mean size), and by at most 0.08.", "With two or more ligands on the atom, one search alone can miss a far lower form. ", "Molecules and crystals passed our check of the changes between like cases, against measured or tabulated enthalpies, which include the vibrations that these energies lack. r²SCAN+rVV10's mean errors, with their shares of the enthalpies' mean size, were 0.17 eV (5%) for 19 sublimations of halides, 0.10 eV (9%) for 13 gaseous dimers and adducts, 0.31 eV (33%) for 9 gas reactions that each exchange two to four F for Cl (half of it from InF₃ alone) and 0.33 eV (35%) for 4 reactions that form gaseous acetylacetonates. In the first two groups its values mostly lie above the enthalpies. On r²SCAN+rVV10's structures the four shares were 4, 8, 50 and 52% in HSE06-D3(BJ); 11, 10, 39 and 46% in rev-vdW-DF2; 43, 42, 41 and 53% in RPBE; 4, 5, 35 and 24% in ωB97M-V.", "Energies are electronic ones, extrapolated to no smearing, with no zero-point, thermal or entropy terms and no spin–orbit coupling. They hold for this slab and coverage, and the slab's size wasn't varied for this case.", "These are differences between minima. No barrier was calculated, nor any decomposition of the ligands, and each gas is the one written molecule, though some would condense or form larger ones.", "A conversion counts from the free reagent and the bare surface, so it includes the binding of all that stays. The merely adsorbed reagent may lie far lower, so a negative value doesn't show that the oxide is etched."], "doubts": ["Some of these results are doubtful; see the notes after them."], "values": [{"quantity": "energy of the conversion", "definition": "[the starting surface] + SnCl₄ → [the surface with 1 Sn in place of its Ti atom] + TiCl₄", "eV": {"r²SCAN+rVV10": 1.16, "HSE06-D3(BJ)": 1.37, "rev-vdW-DF2": 1.27, "RPBE": 1.44, "ωB97M-V": 1.37}, "agreement": "The 4 methods with dispersion agree on the sign, and span 0.21 eV, or 18% of r²SCAN+rVV10's value. RPBE, without dispersion, has the same sign as r²SCAN+rVV10."}], "states": {"about": "All of these are r²SCAN+rVV10's, unless a key names another method. An atom's number is its place in the cell, and a bonded neighbour is any atom within about 1.3 times the sum of the covalent radii. A slab's gap and edges are those of the whole thin slab at its k-points, surface states and underside included, so they aren't the material's own. Where a molecule has no bound empty level, its LUMO is a state of its box. The dipole is the whole cell's, and is positive where its positive end is on top. Numbers differ from state to state. Positions are those of the reacting atom, its ligands and their bonded neighbours, or of the atoms around a vacancy, with the vacuum along +z.", "each": [{"state": "the starting surface", "formula": "Ti₃₆H₁₂O₇₈", "bonded_neighbours_Å": {"Ti98": "O86 1.79, O110 1.94, O109 1.94, O119 1.94, O118 1.94"}, "bonds_that_tie_it_to_the_surface_Å": {"Ti98": [1.79, 1.94, 1.94, 1.94, 1.94]}, "bader_charges_e": {"Ti98": 2.33}, "gap_eV": {"r²SCAN+rVV10": 2.27, "HSE06-D3(BJ)": 3.43}, "band_edges_from_the_vacuum_eV": {"r²SCAN+rVV10": {"highest_filled": -7.53, "lowest_empty": -5.26}, "HSE06-D3(BJ)": {"highest_filled": -8.27, "lowest_empty": -4.84}}, "dipole_e_Å": -0.52, "positions_Å": "O86 2.40 1.74 12.84; Ti98 2.40 1.73 14.64; O109 0.49 1.84 14.97; O110 2.87 3.58 14.97; O118 1.93 -0.13 14.95; O119 4.31 1.62 14.95"}, {"state": "SnCl₄", "formula": "SnCl₄", "bonded_neighbours_Å": {"Sn1": "Cl5 2.30, Cl4 2.30, Cl2 2.30, Cl3 2.30"}, "bader_charges_e": {"Sn1": 2.08, "Cl5": -0.52}}, {"state": "the surface with 1 Sn in place of its Ti atom", "formula": "SnTi₃₅H₁₂O₇₈", "bonded_neighbours_Å": {"Sn126": "O86 1.99, O118 2.01, O117 2.01, O109 2.01, O108 2.01"}, "bonds_that_tie_it_to_the_surface_Å": {"Sn126": [1.99, 2.01, 2.01, 2.01, 2.01]}, "bader_charges_e": {"Sn126": 2.55}, "gap_eV": {"r²SCAN+rVV10": 2.27, "HSE06-D3(BJ)": 3.42}, "band_edges_from_the_vacuum_eV": {"r²SCAN+rVV10": {"highest_filled": -7.45, "lowest_empty": -5.17}, "HSE06-D3(BJ)": {"highest_filled": -8.19, "lowest_empty": -4.77}}, "dipole_e_Å": -0.45, "positions_Å": "O86 2.39 1.74 12.79; O108 0.40 1.81 15.04; O109 2.92 3.66 15.04; O117 1.86 -0.19 15.04; O118 4.39 1.66 15.04; Sn126 2.39 1.74 14.78"}, {"state": "TiCl₄", "formula": "TiCl₄", "bonded_neighbours_Å": {"Ti1": "Cl3 2.17, Cl4 2.17, Cl5 2.17, Cl2 2.17"}, "bader_charges_e": {"Ti1": 2.03, "Cl2": -0.51, "Cl3": -0.51, "Cl4": -0.51, "Cl5": -0.51}, "homo_lumo_gap_eV": {"r²SCAN+rVV10": 4.08, "HSE06-D3(BJ)": 5.12}, "positions_Å": "Ti1 8.07 8.01 7.99; Cl2 9.58 6.68 7.18; Cl3 6.42 6.84 8.79; Cl4 8.94 9.21 9.58; Cl5 7.33 9.32 6.42"}]}, "notes_on_the_results": {"doubts": ["Binding on this face swings with the number of layers. On the bare slab, split water is bound about 0.1 eV (8%) more strongly than the mean for six and seven layers, and NH₃ within 2% of it. The slab's highest filled level lies in its lower half, about 0.3 eV inside the upper half's gap."]}, "run_times": ["r²SCAN+rVV10 relaxation in our DFT code, with the learned potential PET-MAD choosing the steps, 2 runs (126 atoms): 57 to 141 s each on 16 vCPUs (AMD EPYC, Intel Xeon).", "r²SCAN+rVV10 single point in our DFT code, with a search for lower electronic states, 2 runs (126 atoms): 87 to 216 s each on 16 vCPUs (AMD EPYC, Intel Xeon).", "search for low forms with the learned potential PET-MAD and D3(BJ), 4 runs (126 to 129 atoms): 2,326 to 6,318 s each on 16 vCPUs (AMD EPYC, Intel Xeon).", "search for low forms with the learned potential PET-MAD and D3(BJ) (126 atoms): 2,694 s on 32 vCPUs (AMD EPYC).", "rev-vdW-DF2 single point in our DFT code, with a search for lower electronic states, 2 runs (126 atoms): 41 to 61 s each on 16 vCPUs (AMD EPYC, Intel Xeon).", "RPBE single point in our DFT code, with a search for lower electronic states, 2 runs (126 atoms): 26 to 107 s each on 16 vCPUs (AMD EPYC, Intel Xeon).", "HSE06-D3(BJ) single point in our DFT code, with a search for lower electronic states (126 atoms): 19 s on one H200.", "ωB97M-V single point in our DFT code, with a search for lower electronic states (126 atoms): 35 s on one H100.", "search for a molecule's low forms with the learned potential OrbMol-v2, 2 runs (5 atoms): 13 to 16 s each on 8 vCPUs (AMD EPYC).", "r²SCAN+rVV10 relaxation of a molecule in our DFT code, with the learned potential OrbMol-v2 choosing the steps, 2 runs (5 atoms): 15 to 20 s each on 16 vCPUs (AMD EPYC).", "r²SCAN+rVV10 single point of a molecule in our DFT code, with a search for lower electronic states, 2 runs (5 atoms): 30 to 44 s each on 8 vCPUs (AMD EPYC).", "rev-vdW-DF2 single point of a molecule in our DFT code, with a search for lower electronic states, 2 runs (5 atoms): 20 to 27 s each on 8 vCPUs (AMD EPYC).", "RPBE single point of a molecule in our DFT code, with a search for lower electronic states, 2 runs (5 atoms): 11 to 12 s each on 8 vCPUs (AMD EPYC).", "HSE06-D3(BJ) single point of a molecule in our DFT code, with a search for lower electronic states (5 atoms): 11 s on one H200.", "ωB97M-V single point of a molecule in our DFT code, with a search for lower electronic states, 2 runs (5 atoms): 11 to 16 s each on one H200.", "HSE06-D3(BJ) single point in our DFT code, with a search for lower electronic states (126 atoms): 406 s on 16 vCPUs (AMD EPYC).", "ωB97M-V single point in our DFT code, with a search for lower electronic states (126 atoms): 1,668 s on 16 vCPUs (AMD EPYC).", "HSE06-D3(BJ) single point of a molecule in our DFT code, with a search for lower electronic states (5 atoms): 10 s on one H100."]}